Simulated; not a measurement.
{"formula": "Sr2CuAuAs2", "space_group": "P-6m2", "property": "Mössbauer parameters", "of": {"nucleus": "197Au"}, "method": {"name": "r²SCAN", "program": "dft", "known_error": "Those of linear gold(I) were 11 to 38% too small, and those of square-planar gold(III) up to 1.9 mm/s off, most of all where the measured one is near zero."}, "notes": ["Spin–orbit coupling is left out, which can move the gradients at and beside Au. In our tests it moved some heavy elements' by next to nothing, and Bi's in Bi₂Se₃ by over half.", "The line was fitted to shifts from −1.47 to +2.45 mm/s, so one outside that range may be further off."], "values": {"sites": {"Au": {"isomer_shift_mm_per_s": null, "quadrupole_splitting_mm_per_s": 5.6, "Vzz_1e21_V_per_m2": 52.8, "asymmetry": 0, "Vzz_axis": "along c"}}}, "structure": {"cell": {"a": 4.388, "c": 8.526}, "sites": [["Sr", "2g", 0, 0, 0.2473], ["Cu", "1c", "1/3", "2/3", 0], ["Au", "1f", "2/3", "1/3", 0.5], ["As", "1d", "1/3", "2/3", 0.5], ["As", "1e", "2/3", "1/3", 0]], "relaxed_in": "r²SCAN", "starting_structure": "a calculated one from the Open Quantum Materials Database"}, "ground_state": {"method": "r²SCAN", "program": "dft", "energy_above_hull_meV_per_atom": 21, "magnetic_order": "none"}, "notes_on_the_results": {"notes": ["The parameters are for atoms at rest. Velocities are for the γ ray of 77.3 keV. The splitting has the sign of eQVzz, for the ground level's tabulated quadrupole moment Q of +547 mb (Stone, IAEA, INDC(NDS)-0833, 2021).", "At Au the isomer shift comes out as +3.54 mm/s.", "By Löwdin's projections in the DFT code, Au's d orbitals hold 9.63 electrons, and dxy + dx²−y² − (dxz + dyz)/2 − dz² is −0.04, with z along the axis of Vzz. These counts move charge from anions to cations, so they compare only between sites with like neighbours, and to about 0.03 electron. A positive imbalance makes Vzz more positive, but uneven p orbitals, which aren't counted, often outweigh it.", "The isomer shift is against a source in Pt, from the density at the nucleus by a straight line that is fitted to the measured shifts of 12 sites. It misses those by nearly a fifth of their range, so the shift isn't given as a value."]}, "run_times": {"this_property": ["r²SCAN single point with electric field gradients (6 atoms, 3,610 k-points): 1.8 min on 4 vCPUs (Intel Xeon).", "r²SCAN single point with electric field gradients on a coarser k-mesh as a check (6 atoms, 1,800 k-points): 46 s on 4 vCPUs (Intel Xeon).", "r²SCAN single point (6 atoms, 726 k-points): 28 s on 4 vCPUs (AMD EPYC).", "Together these used 12 vCPU-minutes."]}}